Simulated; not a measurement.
{"formula": "ErAlGe", "space_group": "Cmcm", "property": "Seebeck coefficient against doping and temperature", "of": {"carriers": "holes"}, "method": {"name": "Boltzmann equation at a constant relaxation time, on HSE06's bands without spin–orbit coupling, as our own script fitted them to its levels and r²SCAN's", "program": "Our DFT code and BoltzTraP2 26.3.1", "known_error": "In our tests on five undoped semimetals at 300 K, it had the wrong sign in two, and missed the measured coefficients by 8 to 79 μV/K, while it gave another, Fe₂VAl, a false gap of about 1 eV. In later tests with our DFT code on ScAs and WSi₂, whose bands overlap by over 1 eV, it had the right signs, and missed their small coefficients by up to 7 μV/K. Our only test on a doped crystal whose bands overlap by over 0.1 eV in r²SCAN was Cu₃SbSe₄, which is really a semiconductor, and there it missed measured coefficients by up to 370 μV/K. Those tests were with spin–orbit coupling."}, "notes": ["Each mass is that of one parabolic band with as many holes and the same conductivity or Seebeck coefficient. Those are of the holes alone, and count the undoped crystal's own among them.", "The values without an axis are for grains of all orientations side by side.", "While one sign of carrier conducts, the coefficient depends on how the relaxation time changes with energy, and not on its length. The second set of values has scattering in proportion to the density of states, which in doped crystals missed measurements by more, nearly always falling short, and sometimes had the wrong sign. Among undoped semimetals it had the measured sign in CoSi, NbP, NbAs, TaAs and ScAs, but on r²SCAN's bands not in Fe₂VAl.", "Doping only moves the Fermi level in the static crystal's bands, which is crude at 10²¹ per cm³. Phonon drag and polarons are left out, and whether the crystal can be so doped or so heated isn't calculated.", "The remaining notes are on the crystal's structure and ground state.", "Er is calculated as trivalent, with its 4f electrons held in the core, so their moment and levels are left out. Its PAW file is pslibrary's, regenerated with an added f projector that was set by agreement with VASP."], "caution": "Some of these results are doubtful; see the notes after them.", "structure": {"cell": {"a": 4.01, "b": 10.333, "c": 5.695}, "sites": [["Er", "4c", 0, 0.3104, 0.25], ["Al", "4a", 0, 0, 0], ["Ge", "4c", 0, 0.6071, 0.25]], "relaxed_in": "r²SCAN", "starting_structure": "a calculated one from the Materials Project"}, "values": {"seebeck_coefficient_microvolt_per_K": null}, "ground_state": {"method": "r²SCAN", "program": "our DFT code", "energy_above_hull_meV_per_atom": 0, "magnetic_order_without_4f_moments": "none"}, "notes_on_the_results": {"notes": ["The interpolation misses further points by about 13 meV, which is more than our check allows. So the figures are only a guide, and aren't counted as this crystal's values.", "The bands are r²SCAN's, corrected by a fit to HSE06's own levels at 90 k-points. Near the edges the fit misses a point that is left out of it by about 8 meV, on average.", "The bands have an overlap of 2.23 eV, against an overlap of 1.91 eV in r²SCAN. A narrow gap or an overlap can change much with the method, and these results with it. The 4f electrons of Er are held in the core. That leaves out their moments, which would scatter the carriers, and their levels, which may lie in the gap and trap them.", "Within 0.3 eV of their top, the valence bands have maxima at a point near k = (0, 0.81, 0.17) (4 valleys). Here k is in the reciprocal axes of the conventional cell. Valleys with a barrier of under 15 meV between them count as one.", "These bands leave out spin–orbit coupling, which our DFT code can't give with the PAW files that we made to hold 4f in the core. It would change the coefficient wherever it splits or moves a band's edge. In VASP's r²SCAN, the bands have an overlap of 1.88 eV with it, and an overlap of 1.82 eV without.", "BoltzTraP2 interpolated the bands from 843 k-points that symmetry leaves distinct, and misses further points in and around the overlap by about 13 meV.", "If the real crystal has a gap, even HSE06 may leave it too narrow or closed, since the structure was relaxed without one, which can move the bonds that set it.", "The undoped crystal's own electrons and holes change the coefficient by 10 μV/K or more up to 10²¹ per cm³ at 300 K, up to 10²¹ at 600 K and up to 10²¹ at 900 K, and the second set's often at heavier doping and lower temperature too. Those values hang on the overlap, and on giving electrons and holes the same relaxation time.", "The undoped values hang on the overlap, and the coefficient above all on the assumption that electrons and holes have the same relaxation time. At 300 and 600 K the two sets disagree even in its sign, so the bands alone don't settle it.", "The highest power factor is sought among the dopings of 10¹⁷ to 10²¹ per cm³ that give the coefficient the carriers' own sign, and leave the Fermi level within 0.5 eV of the overlap. At 300, 600 and 900 K its coefficient is under 100 μV/K in size, so the carriers' own conduction of heat would leave a poor thermoelectric."]}, "run_times": {"this_property": ["Our DFT code, r²SCAN single point with band energies, 6 runs (6 atoms, 400 k-points): from 9 s (bands at 70 k-points) to 23 s (bands at 256 k-points) on 4 vCPUs (AMD EPYC), summing to 73 s.", "Our DFT code, r²SCAN single point with band energies, 2 runs (6 atoms, 400 k-points): 8 s (bands at 286 k-points) and 8 s (bands at 262 k-points) on 16 vCPUs (AMD EPYC).", "Gaussian-process model of a hybrid's correction to the bands, 4 runs: 1 s each on 4 vCPUs (AMD EPYC), summing to 4 s.", "Our DFT code, HSE06 single point with band energies, 3 runs (6 atoms, 72 k-points, light settings): from 95 s to 2.5 min (both of those: bands at 20 k-points) on 16 vCPUs (AMD EPYC), summing to 6.4 min.", "BoltzTraP2, band interpolation and Boltzmann transport (6 atoms, 12 bands, 843 irreducible k-points): 36 s on 4 vCPUs (AMD EPYC).", "BoltzTraP2, band interpolation and search for valleys (6 atoms, 12 bands, 843 irreducible k-points): 26 s on 4 vCPUs (AMD EPYC).", "Together these used 1.9 vCPU-hours."]}}